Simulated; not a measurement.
{"series": "As in place of the X (X is the site's own atom), at the dangling bond that H106 leaves in a stack of SiO₂ on Si(001) (model 3), and in stacks of the same bonding, by the channel's share of Ge", "what_changes": "the channel's share of Ge", "about": "These values are gathered from the members' own records, and the series may have further members that aren't given here. A pair of members is compared in the methods that have both. The methods disagree on it if two put it in opposite orders, each by more than any stated margin, and it's otherwise too close to tell if one is within that margin. Signs are counted likewise. A percentage is null where the mean size is within the margin. Agreement between methods doesn't show that they're right.", "quantities": [{"quantity": "the energy that passivation takes up, in eV, with atoms exchanged with their elements and the Fermi level at mid-gap in the material that each member names", "methods_and_checks": [{"for": ["0%: a dangling bond on Si, backed by three Si (a centre of the Pb family), with Si"], "about": "Plane-wave PAW DFT, with waves that fade out about a cutoff of 510 eV and end at 561, the one k-point (¼, ¼, ¼) and 0.01 eV of Gaussian smearing. The meta-GGA r²SCAN and the screened hybrid HSE06 each relaxed all the atoms, at a fixed lattice. The learned potential PET-MAD proposed the forms. Each defect is in its lowest held charge, and a group such as OH is whole unless a note says otherwise. A layer's band edges are calculated apart, in the same functional on a k-mesh, and lined up by the potential at its inner atoms. They are the bulk material's, and lack a thin layer's confinement, though a monolayer's are those of the lone sheet. A crystal's have r²SCAN's shift from spin–orbit coupling, which nothing else has, and a glass's lie in the tails of its bands. Against 10 measured activation energies of H₂'s reaction with dangling bonds and of the H's loss, with zero-point terms, HSE06 was 0.35 eV off on average (16% of their size). That missed our marks, but beat predicting no change between like cases. The others' mean misses were: HISS 0.36 eV (17%), r²SCAN 0.39 eV (18%). At the Si and Ge of a channel, its barriers counted from H₂ in the gas were on average 0.33 eV too low (21%), and its energies to free an H atom 0.48 eV too high (18%). Some of the measured barriers count from H₂ dissolved in the oxide, which could move that first error by 0.1 eV (6%) either way. Those are all in Si, SiGe, SiC or SiO₂, and no other material's, passivant's or step's energy was checked. r²SCAN's anharmonic X–H stretches were on average 2.6% from 12 measured ones, some of them on free surfaces. That failed our check, as it did no better between like cases than predicting no change. Against 10 measured levels of dangling bonds at Si and SiC under SiO₂, HSE06 was 0.58 eV off on average (28% of the gap). That failed our check, as it did no better between like cases than predicting no change. On Si its +1/0 levels were on average 0.31 eV too low (28%), and its 0/−1 levels 0.13 eV too high (12%). On SiC those of a C adatom over a second-layer C, which may not be the measured centre, were 2.01 eV too high (62%). Against 46 measured levels of main-group defects in bulk crystals, placed in the middle of such stacks' channels, HSE06 gave a value for 43, and was 0.13 eV off on average (7% of the gap). That missed our marks, but beat predicting no change between like cases. Against 24 measured levels of transition metals placed likewise, HSE06 was 0.18 eV off on average (13% of the gap). That passed our check. Against 9 measured levels in insulators, which are less surely assigned, HSE06 gave a value for 7, and was 0.54 eV off on average (8% of the insulator's calculated gap), mostly too low. That missed our marks, but beat predicting no change between like cases. Against 36 measured valence offsets at insulators, HSE06 was 0.73 eV off on average (36% of their size), mostly too low. That missed our marks, but beat predicting no change between like cases. HSE06's isotropic hyperfine couplings were a median of 22% from 9 measured ones. That missed our marks, but beat predicting no change between like cases. For SiO₂ on Si(001) (model 3), the HSE06 barrier for holes from Si into amorphous SiO₂, as a mean over its interfaces, is 0.69 eV (15%) under the median of 4 laboratories' measurements. For SiO₂ on Si(001) (model 3), the HSE06 barrier for electrons from the valence edge of Si into amorphous SiO₂, as a mean over its interfaces, is 0.55 eV (13%) under the median of 2 laboratories' measurements. On SiO₂ on Si(001) (model 3): The disorder of so small a cell leaves a built-in field of about 0.5 V/nm in the film, in HSE06, which shifts its levels with depth."}, {"for": ["25%: a dangling bond on Si, backed by two Si and one Ge (a centre of the Pb family), with Si₀.₇₅Ge₀.₂₅"], "about": "Plane-wave PAW DFT, with waves that fade out about a cutoff of 510 eV and end at 561, the one k-point (¼, ¼, ¼) and 0.01 eV of Gaussian smearing. The meta-GGA r²SCAN and the screened hybrid HSE06 each relaxed all the atoms, at a fixed lattice. The learned potential PET-MAD proposed the forms. Each defect is in its lowest held charge, and a group such as OH is whole unless a note says otherwise. A layer's band edges are calculated apart, in the same functional on a k-mesh, and lined up by the potential at its inner atoms. They are the bulk material's, and lack a thin layer's confinement, though a monolayer's are those of the lone sheet. A crystal's have r²SCAN's shift from spin–orbit coupling, which nothing else has, and a glass's lie in the tails of its bands. Against 10 measured activation energies of H₂'s reaction with dangling bonds and of the H's loss, with zero-point terms, HSE06 was 0.35 eV off on average (16% of their size). That missed our marks, but beat predicting no change between like cases. The others' mean misses were: HISS 0.36 eV (17%), r²SCAN 0.39 eV (18%). At the Si and Ge of a channel, its barriers counted from H₂ in the gas were on average 0.33 eV too low (21%), and its energies to free an H atom 0.48 eV too high (18%). Some of the measured barriers count from H₂ dissolved in the oxide, which could move that first error by 0.1 eV (6%) either way. Those are all in Si, SiGe, SiC or SiO₂, and no other material's, passivant's or step's energy was checked. r²SCAN's anharmonic X–H stretches were on average 2.6% from 12 measured ones, some of them on free surfaces. That failed our check, as it did no better between like cases than predicting no change. Against 10 measured levels of dangling bonds at Si and SiC under SiO₂, HSE06 was 0.58 eV off on average (28% of the gap). That failed our check, as it did no better between like cases than predicting no change. On Si its +1/0 levels were on average 0.31 eV too low (28%), and its 0/−1 levels 0.13 eV too high (12%). On SiC those of a C adatom over a second-layer C, which may not be the measured centre, were 2.01 eV too high (62%). Against 46 measured levels of main-group defects in bulk crystals, placed in the middle of such stacks' channels, HSE06 gave a value for 43, and was 0.13 eV off on average (7% of the gap). That missed our marks, but beat predicting no change between like cases. Against 24 measured levels of transition metals placed likewise, HSE06 was 0.18 eV off on average (13% of the gap). That passed our check. Against 9 measured levels in insulators, which are less surely assigned, HSE06 gave a value for 7, and was 0.54 eV off on average (8% of the insulator's calculated gap), mostly too low. That missed our marks, but beat predicting no change between like cases. Against 36 measured valence offsets at insulators, HSE06 was 0.73 eV off on average (36% of their size), mostly too low. That missed our marks, but beat predicting no change between like cases. HSE06's isotropic hyperfine couplings were a median of 22% from 9 measured ones. That missed our marks, but beat predicting no change between like cases. On SiO₂ on strained Si₀.₇₅Ge₀.₂₅(001): The disorder of so small a cell leaves a built-in field of about 0.5 V/nm in the film, in HSE06, which shifts its levels with depth. The alloy's order has two planes of pure Si and two of half Ge in turn, which a trend with depth will follow. The three planes beside interface 2 have no Ge."}], "members": [{"member": "0%: a dangling bond on Si, backed by three Si (a centre of the Pb family), with Si", "HSE06": -1.54, "HISS": -1.62, "r²SCAN": -1.5}, {"member": "25%: a dangling bond on Si, backed by two Si and one Ge (a centre of the Pb family), with Si₀.₇₅Ge₀.₂₅", "HSE06": -1.51, "HISS": -1.57, "r²SCAN": -1.46}], "agreement": {"margin": 0.05, "all methods": {"on_each_member's_sign": {"agree": 2, "disagree": 0}, "on_each_pair's_order": {"agree": 0, "disagree": 0, "too_close_to_tell": 1}}, "HISS against HSE06": {"on_each_member's_sign": {"agree": 2, "disagree": 0}, "on_each_pair's_order": {"agree": 0, "disagree": 0, "too_close_to_tell": 1}, "mean_difference": -0.07, "mean_absolute_difference_as_percent_of_the_mean_size": 4.6, "mean_absolute_difference_in_changes_between_members_as_percent_of_their_mean_size": null}, "r²SCAN against HSE06": {"on_each_member's_sign": {"agree": 2, "disagree": 0}, "on_each_pair's_order": {"agree": 0, "disagree": 0, "too_close_to_tell": 1}, "mean_difference": 0.045, "mean_absolute_difference_as_percent_of_the_mean_size": 3.0, "mean_absolute_difference_in_changes_between_members_as_percent_of_their_mean_size": null}}}]}